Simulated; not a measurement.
{"formula": "MgNiBi", "space_group": "F-43m", "property": "shifts of the vibrations at Γ with pressure", "method": {"name": "harmonic modes at Γ, from force constants by perturbation theory in r²SCAN, in cells with 2% less and more volume, with the shape and atoms relaxed", "program": "The DFT code, with our own scripts for the modes and their slopes", "known_error": "In our only test on a metal, Sb, the slope was nearly twice the measured one, while in 14 insulators without moments, half of 62 measured slopes, all under 10 cm⁻¹ per GPa, were met within 0.4."}, "notes": ["A Grüneisen parameter is −d ln ν/d ln V, and a slope is that times the frequency over the bulk modulus, both at zero pressure and 0 K.", "In our tests, two codes' Grüneisen parameters differed by up to 0.15 for lines above 170 cm⁻¹, and mostly by up to 0.4 for those from 90 to 150, and none under 90 was compared. For a line near 90 cm⁻¹ that pressure softens fast, they were −5.9 and −4.4.", "In our tests on 20 non-magnetic metals in r²SCAN, 1.5 times the k-points along each axis changed the highest line's Grüneisen parameter by 3% or less in 18, and by 10 and 14% in the other two.", "The k-points can move a metal's low modes far: in our tests a denser mesh raised one by half in one metal, and made a large imaginary one real in another.", "The vibrations are calculated without spin–orbit coupling, which can shift them with such heavy atoms."], "caution": "Some of these results are doubtful; see the notes after them.", "values": {"highest_mode_slope_cm-1_per_GPa": 5.6, "highest_mode_gruneisen_parameter": 1.9, "least_gruneisen_parameter_of_modes_from_50_cm-1": 1.9, "modes": [{"frequency_cm-1": 154, "symmetry": "T2", "allowed_in": "Raman and infrared", "gruneisen_parameter": 2.1, "slope_cm-1_per_GPa": 4.2, "kinetic_energy_and_motion": "Ni 66%, Bi 27%; stretches Ni–Bi"}, {"frequency_cm-1": 228, "symmetry": "T2", "allowed_in": "Raman and infrared", "gruneisen_parameter": 1.9, "slope_cm-1_per_GPa": 5.6, "kinetic_energy_and_motion": "Mg 85%"}], "bulk_modulus_GPa": 77}, "structure": {"cell": {"a": 6.2}, "sites": [["Mg", "4a", 0, 0, 0], ["Ni", "4c", 0.25, 0.25, 0.25], ["Bi", "4b", 0.5, 0.5, 0.5]], "relaxed_in": "r²SCAN", "starting_structure": "a calculated one from the Materials Project"}, "ground_state": {"method": "r²SCAN", "program": "dft", "energy_above_hull_meV_per_atom": 0, "magnetic_order": "none"}, "notes_on_the_results": {"notes": ["If it's really a metal, free electrons largely hide the infrared lines.", "A separate calculation of its harmonic spectrum, by frozen waves, found no imaginary mode at its own wavevectors."]}, "run_times": {"this_property": ["r²SCAN relaxation in a fixed cell, 3 runs (3 atoms, 15×15×15 k-mesh, 1 step): 21 to 22 s each on 4 vCPUs (Intel Xeon), summing to 64 s.", "r²SCAN DFPT Γ-point phonons with their ground state, 3 runs (3 atoms, 15×15×15 k-mesh): 1.9 to 3.2 min each on 16 vCPUs (Intel Xeon), summing to 8.1 min.", "Together these used 2.2 vCPU-hours."]}}